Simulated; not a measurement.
{"formula": "ZrRh4Zn2Ga", "space_group": "P4/mmm", "property": "surface energy and work function", "of": {"face": "(1 0 1)", "termination": "half a plane of Zn, with Rh at 0.83 Å beneath it as cut"}, "method": {"name": "r²SCAN on a slab", "program": "dft", "known_error": "In our r²SCAN tests, work functions were 0.2 eV too low on average and up to 0.7 (37 faces of 16 crystals), and five elements' mean surface energies within 21% of measurement; compounds' are untested."}, "notes": ["The surface stress is rough: in our test on one face of a metal, it went from 0.8 to 1.9 N/m with the mesh and the thickness.", "The cut leaves half of one plane on each side, and a face that ends in a whole plane can have very different values.", "The cut breaks 24.7 Rh–Zn (2.60 to 2.70 Å), 15.4 Rh–Rh (2.93 to 3.04 Å), 9.3 Zn–Ga (3.04 to 3.11 Å), 9.3 Zr–Zn (3.04 to 3.11 Å), 6.2 Rh–Ga (2.60 Å) and 6.2 Zr–Rh (2.70 Å) bonds per nm², for the two new faces together.", "The slab is bare and stoichiometric. A learned potential (PET-OMat) chose its cut and starting positions, from which r²SCAN relaxed it. A reconstruction may have been missed, and no other thickness was tried."], "values": {"surface_energy_J_per_m2": 2.25, "work_function_eV": 4.34, "tensile_surface_stress_averaged_over_directions_N_per_m": 1.5, "outer_atoms_move_out_from_slab_middle_A": {"Zn": -0.12}}, "structure": {"cell": {"a": 4.293, "c": 6.212}, "sites": [["Zr", "1a", 0, 0, 0], ["Rh", "4i", 0, 0.5, 0.2639], ["Zn", "1b", 0, 0, 0.5], ["Zn", "1c", 0.5, 0.5, 0], ["Ga", "1d", 0.5, 0.5, 0.5]], "relaxed_in": "r²SCAN", "starting_structure": "a calculated one from the Open Quantum Materials Database", "slab": {"atoms": 48, "thickness_A": 10.6, "surface_cell": {"a": 7.55, "b": 8.59, "gamma": 90.0}}}, "ground_state": {"method": "r²SCAN", "program": "dft", "energy_above_hull_meV_per_atom": 0, "magnetic_order": "none"}, "notes_on_the_results": {"notes": ["Another cut of this face gives 2.35 J/m², as the mean of its two sides.", "Another cut of this face gives 2.32 J/m², as the mean of its two sides."]}, "run_times": {"this_property": ["The learned potential PET-OMat, first guess at the structure, which DFT may not use (8 atoms): 19 s on 4 vCPUs (AMD EPYC).", "The learned potential PET-OMat, screening and relaxations of candidate slabs, 3 runs (at most 112 atoms): from 39 s (1 face) to 3.0 min (13 faces) on 16 vCPUs (AMD EPYC), summing to 4.4 min.", "r²SCAN relaxation in a fixed cell, 6 runs (cell with vacuum): from 15 s (24 atoms, 81 k-points, 5 steps) to 56 s (48 atoms, 25 k-points, 5 steps) on 16 vCPUs, summing to 3.7 min.", "r²SCAN single point, 8 runs: from 24 s (24 atoms, 117 k-points, cell with vacuum) to 2.9 min (48 atoms, 56 k-points, cell with vacuum) on 16 vCPUs, summing to 8.3 min.", "r²SCAN single point, 3 runs (8 atoms): from 32 s (1,859 k-points) to 98 s (1,976 k-points) on 4 vCPUs (Intel Xeon), summing to 3.2 min.", "Together these used 4.6 vCPU-hours.", "These runs were for 6 cuts of its faces together."]}}